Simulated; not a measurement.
{"formula": "Rb2BaHgF8", "space_group": "P2/m", "property": "relaxed structure and formation energy", "method": {"name": "r²SCAN", "program": "dft", "known_error": "On oxides and halides in our tests, it missed measured formation enthalpies by 0.07 eV per atom and volumes by 1% on average. Its competing phases and elements may have used any of our builds. Put on one zero, their energies agreed within 0.13 meV per atom in nine of ten, but about one magnetic run in fifty ended in another state."}, "notes": ["A learned potential took the relaxation's first steps, and DFT finished it. No distortion of lower symmetry was looked for, except any that an order of spins or orbitals brings, so the crystal may be unstable against one.", "The values with spin–orbit coupling rest on a further run, with no atom moved and the spins started along c. All the others leave it out.", "The hull is built from a list of measured and predicted phases of these elements, in the same method. Most of those were relaxed by a learned potential and then loosely by DFT, which in a few left the potential's cell as it was.", "A label such as F1 counts that element's sites, in the structure's order.", "The formation energy is relative to bcc Rb, bcc Ba, solid Hg and F₂ molecules.", "Our list of phases has no other structure of this formula, so none was compared.", "r²SCAN can choose the wrong magnetic order, or give one to a crystal that really has none."], "caution": "Some of these results are doubtful; see the notes after them.", "structure": {"cell": {"a": 4.333, "b": 8.227, "c": 6.439, "beta": 96.29}, "sites": [["Rb", "2i", 0, 0.2588, 0], ["Ba", "1g", 0.5, 0, 0.5], ["Hg", "1h", 0.5, 0.5, 0.5], ["F", "2m", 0.0303, 0, 0.7342], ["F", "2n", 0.0845, 0.5, 0.3083], ["F", "4o", 0.4339, 0.2999, 0.6988]], "relaxed_in": "r²SCAN", "before_relaxation": {"source": "a calculated one from the Alexandria database", "space_group": "P2/m", "cell": {"a": 4.471, "b": 8.35, "c": 6.498, "beta": 96.18}, "sites": [["Rb", "2i", 0, 0.2606, 0], ["Ba", "1g", 0.5, 0, 0.5], ["Hg", "1h", 0.5, 0.5, 0.5], ["F", "2m", 0.0273, 0, 0.7319], ["F", "2n", 0.0909, 0.5, 0.3047], ["F", "4o", 0.4343, 0.2939, 0.7016]]}}, "values": {"formation_energy_eV_per_atom": -2.473, "energy_above_hull_meV_per_atom": 81, "cohesive_energy_eV_per_atom": 3.39, "band_gap_eV": 0.64, "gap_is_direct": true, "least_direct_gap_eV": 0.64, "density_g_per_cm3": 4.81, "volume_Å3_per_atom": 19.02, "magnetic_order": "ferromagnetic", "kind_of_order_is_decided_in_this_method": false, "net_moment_μB_per_formula_unit": 2.0, "formation_energy_with_spin_orbit_eV_per_atom": -2.482, "band_gap_with_spin_orbit_eV": 0.65, "dimensions_of_bonding": 3, "is_polar": false, "nearest_neighbours_Å": {"Hg–F": 2.07, "Ba–F": 2.61, "Rb–F": 2.74}, "neighbours": {"Rb": "8 F at 2.74 to 2.98 Å [distorted RbF₈ cube]", "Ba": "8 F (2 at 2.61, 2 at 2.66 and 4 at 2.81 Å)", "Hg": "6 F (2 at 2.07 and 4 at 2.12 Å) [HgF₆ octahedron, angles 78 to 102°]", "F1": "2 Ba at 2.61 and 2.66 Å and 2 Rb at 2.74 Å", "F2": "1 Hg at 2.07 Å and 2 Rb at 2.80 Å", "F3": "1 Hg at 2.12 Å, 1 Ba at 2.81 Å and 2 Rb at 2.87 and 2.98 Å"}, "shortest_distances_of_other_pairs_Å": {"Rb–Rb": 3.97}, "lowest_mixture_of_other_formulas": [{"formula": "Rb2HgF6", "space_group": "P-3m1", "share_of_atoms": 0.75, "formation_energy_eV_per_atom": -2.011, "structure_is_from": "OQMD"}, {"formula": "BaF2", "space_group": "Fm-3m", "share_of_atoms": 0.25, "formation_energy_eV_per_atom": -4.183, "structure_is_from": "the Materials Project"}], "energy_above_that_mixture_meV_per_atom": 81}, "notes_on_the_results": {"notes": ["Through its 8 F, Ba shares edges with 2 Ba and 2 Hg. Through its 6 F, Hg shares edges with 2 Ba. That count leaves out Rb.", "The magnetic order is undecided, since the lowest states are too close to rank with confidence.", "The band gap is direct, at the zone-boundary point k = (0, 0, 0.5). Both edges of the gap belong to the minority spin. Here k is in the reciprocal axes of the conventional cell.", "At its size, the gap in r²SCAN is typically 20 to 40% too narrow, by our tests, and can be under half the real one."]}, "run_times": {"relaxation_and_ground_state": ["The learned potential PET-MAD, first guess at the structure, which DFT may not use (12 atoms): 19 s on 4 vCPUs (Intel Xeon).", "r²SCAN single point, 7 runs (12 atoms): from 17 s (84 k-points, light settings) to 41 s (96 k-points, spin-polarised, light settings) on 4 vCPUs (Intel Xeon), summing to 3.6 min.", "r²SCAN single point, 13 runs (spin-polarised): from 5 s (24 atoms, 42 k-points, light settings) to 27 s (24 atoms, 90 k-points) on 16 vCPUs, summing to 3.1 min.", "r²SCAN relaxation (12 atoms, 84 k-points, spin-polarised, 5 steps): 16 s on 16 vCPUs (Intel Xeon).", "r²SCAN single point with band energies, 2 runs (12 atoms, 180 k-points, spin-polarised): 8 s (bands at 40 k-points) and 31 s (bands at 176 k-points) on 16 vCPUs.", "r²SCAN single point with band energies (12 atoms, 63 k-points, bands at 16 k-points, spin-polarised): 21 s on 4 vCPUs (Intel Xeon).", "r²SCAN+SOC single point with band energies (12 atoms, 63 k-points, bands at 16 k-points): 26 s on 16 vCPUs (Intel Xeon).", "Together these used 89 vCPU-minutes."]}}